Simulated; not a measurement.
{"formula": "SrY2Si3O10", "space_group": "P-1", "property": "lattice thermal conductivity", "of": {"temperature_K": 600}, "method": {"name": "the phonons' Boltzmann equation with three-phonon, four-phonon and isotope scattering, and wave-like tunnelling between branches, on forces from r²SCAN", "program": "The DFT code, phono3py 4.13 and FourPhonon 1.3, with our own scripts for the force constants", "known_error": "In our test of r²SCAN near 300 K on 44 crystals that are bonded in three dimensions, it lay typically 13% above single crystals' measured values and 50% above polycrystals', and one in ten was off by a factor of 2."}, "notes": ["The conductivity is a mean over directions, for the perfect lattice as it is at 0 K, whether or not that survives to this temperature.", "The force constants were fitted to the forces in 142 randomly displaced supercells, with Born charges found by perturbation theory with r²SCAN.", "The strongest bonds set the cubic forces' share, which says little of a loosely held atom.", "The carriers' medians are weighted by the heat that each mode carries, and that of the free path needn't be the product of the other two. These medians follow whichever modes still carry the heat, so more scattering can raise them.", "Branches are counted from the lowest at each wavevector.", "The phonons' mesh has 175 wavevectors, and a listed mode's share of the heat is that of all its equivalent wavevectors together. The modes nearest Γ also stand for the longer waves that the mesh misses, so their shares, and those of the lowest frequencies, depend on the mesh. The four-phonon rates are sampled at random, so the lifetime and share of a mode that is scattered mostly that way can be far off.", "Tunnelling between branches is in the conductivity, and is left out of the shares of the heat and of the medians.", "The grains' walls are taken to scatter every phonon. The values by axis within one grain have the bulk crystal's tunnelling.", "An element's sites are numbered in the order in which the structure lists them.", "Wavevectors q are in the reciprocal axes of the conventional cell.", "The remaining notes are on the crystal's structure and ground state.", "The gap in r²SCAN is typically 20 to 30% too narrow, by our tests."], "structure": {"cell": {"a": 6.763, "b": 6.901, "c": 9.281, "alpha": 72.31, "beta": 86.39, "gamma": 88.05}, "sites": [["Sr", "2i", 0.0977, 0.4057, 0.3179], ["Y", "2i", 0.3406, 0.237, 0.6903], ["Y", "2i", 0.3609, 0.7458, 0.9927], ["Si", "2i", 0.1651, 0.8583, 0.3319], ["Si", "2i", 0.1726, 0.2272, 0.0412], ["Si", "2i", 0.3791, 0.755, 0.6273], ["O", "2i", 0.0303, 0.2781, 0.618], ["O", "2i", 0.0329, 0.7088, 0.0371], ["O", "2i", 0.1153, 0.0855, 0.2195], ["O", "2i", 0.2397, 0.8859, 0.4883], ["O", "2i", 0.2698, 0.5445, 0.7169], ["O", "2i", 0.3184, 0.3994, 0.0656], ["O", "2i", 0.3226, 0.1029, 0.9546], ["O", "2i", 0.3308, 0.7427, 0.2506], ["O", "2i", 0.3862, 0.8945, 0.7404], ["O", "2i", 0.4116, 0.2929, 0.4482]], "relaxed_in": "r²SCAN", "starting_structure": "a measured one from the Crystallography Open Database"}, "values": {"conductivity_W_per_m_K": 1.8, "conductivity_by_axis_W_per_m_K": {"a": 2.0, "b": 1.7, "c": 1.9}, "isotopically_pure_conductivity_W_per_m_K": 1.9, "conductivity_in_100_nm_grains_W_per_m_K": 1.7, "conductivity_by_axis_within_one_100_nm_grain_W_per_m_K": {"a": 1.8, "b": 1.6, "c": 1.7}, "frequency_below_which_heat_is_carried_in_100_nm_grains_cm-1": {"50%": 68, "90%": 310}, "percent_of_heat_by_the_lowest_three_branches_in_100_nm_grains": 58, "lattice_thermal_diffusivity_mm2_per_s": 0.65, "isochoric_heat_capacity_MJ_per_m3_K": 2.85, "heat_carriers": {"median_free_path_nm": 7.8, "median_speed_km_per_s": 2.9, "median_lifetime_ps": 2.5, "percent_of_heat_capacity_that_carries_half_the_heat": 0.74}, "frequency_below_which_heat_is_carried_cm-1": {"50%": 64, "90%": 250}, "percent_of_heat_by_frequency_cm-1": {"0 to 100": 72, "100 to 200": 16, "200 to 300": 3, "300 to 400": 2, "400 to 500": 2, "500 to 600": 2, "over 600": 4}, "percent_of_heat_by_branch": {"1": 23, "2": 29, "3": 11, "4": 5, "5": 2, "6": 2, "7 to 96": 28}, "modes_that_carry_the_most_heat": [{"branch": 2, "at": "q = (1/7, 0, 0)", "equivalent_wavevectors": 2, "frequency_cm-1": 21, "speed_km_per_s": 3.5, "lifetime_ps": 20, "percent_of_heat": 3.4}, {"branch": 3, "at": "q = (1/7, 0, 0)", "equivalent_wavevectors": 2, "frequency_cm-1": 52, "speed_km_per_s": 6.6, "lifetime_ps": 4.6, "percent_of_heat": 2.9}, {"branch": 2, "at": "q = (0, 1/5, 1/5)", "equivalent_wavevectors": 2, "frequency_cm-1": 43, "speed_km_per_s": 4.0, "lifetime_ps": 8.4, "percent_of_heat": 2.7}, {"branch": 2, "at": "q = (0, 0, 1/5)", "equivalent_wavevectors": 2, "frequency_cm-1": 24, "speed_km_per_s": 3.0, "lifetime_ps": 16, "percent_of_heat": 2.3}, {"branch": 2, "at": "q = (0, 1/5, 0)", "equivalent_wavevectors": 2, "frequency_cm-1": 33, "speed_km_per_s": 3.3, "lifetime_ps": 10, "percent_of_heat": 2.3}, {"branch": 3, "at": "q = (0, 0, 1/5)", "equivalent_wavevectors": 2, "frequency_cm-1": 51, "speed_km_per_s": 5.7, "lifetime_ps": 4.1, "percent_of_heat": 2.0}, {"branch": 1, "at": "q = (0, 0, 1/5)", "equivalent_wavevectors": 2, "frequency_cm-1": 22, "speed_km_per_s": 3.0, "lifetime_ps": 14, "percent_of_heat": 1.9}, {"branch": 2, "at": "q = (1/7, 0, 1/5)", "equivalent_wavevectors": 2, "frequency_cm-1": 45, "speed_km_per_s": 4.7, "lifetime_ps": 5.9, "percent_of_heat": 1.9}], "heat_capacity_weighted_anharmonic_linewidth_percent_of_frequency": 3.9, "cubic_forces_at_classical_thermal_displacements_percent_of_harmonic": 19, "four_phonon_percent_of_heat_carrying_phonons_scattering": 17, "tunnelling_percent_of_conductivity": 35}, "ground_state": {"method": "r²SCAN", "program": "dft", "energy_above_hull_meV_per_atom": 0, "magnetic_order": "none"}, "notes_on_the_results": {"notes": ["The conductivity would be 15% higher without four-phonon scattering, and unchanged in the relaxation-time approximation.", "Our own correction for the longest sound waves, which phono3py's mesh samples poorly, gives 10% of the conductivity.", "Tunnelling isn't calculated again for the mean values without four-phonon scattering, with one isotope of each element and in grains, but is held at 0.65 W/(m K).", "By the fitted force constants, the lowest optical mode at Γ is 59 cm⁻¹, with 51% of its kinetic energy on Y (37% on Y1 and 14% on Y2), 26% on O and 17% on Sr; and the lowest mode of the waves that double the cell, at q = (0, 0, 1/2), is 48 cm⁻¹, moving the atoms mostly along b, with 38% of its kinetic energy on Y (19% on Y1 and 18% on Y2), 27% on O, 23% on Sr and 12% on Si.", "A separate calculation of its harmonic spectrum, by frozen waves, found no imaginary mode at its own wavevectors."]}, "run_times": {"this_property": ["Drawing of randomly displaced supercells: 9 s on 4 vCPUs (AMD EPYC).", "r²SCAN single point, 140 runs: from 10 s (96 atoms, 4 k-points) to 54 s (160 atoms, 4 k-points) on 16 vCPUs (AMD EPYC), summing to 50 min.", "r²SCAN single point, 6 runs (96 atoms, 2 k-points): 25 to 29 s each on 4 vCPUs (AMD EPYC), summing to 2.7 min.", "r²SCAN DFPT permittivity and Born charges with their ground state (32 atoms, 24 k-points, further k-points of its own for the field's response): 33 s on 16 vCPUs (AMD EPYC).", "phono3py and FourPhonon, phonon Boltzmann transport with three-phonon scattering and randomly sampled four-phonon processes, after a fit of force constants to given forces (32 atoms, 175 three-phonon q-points): 34 min on 32 vCPUs (AMD EPYC).", "Together these used 32 vCPU-hours."]}}